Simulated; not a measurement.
{"series": "A molecule breaks one of a surface atom's bonds (the etchant: HF; the proton's relay: H₂O; the surface: α-quartz SiO₂(0001) with 9.7 F per nm²; the site: 1; the atom's end groups at first: F₂; the kind of bond: one to the solid; the earlier steps' gas: HF)", "what_changes": "the number of earlier steps on that atom", "about": "These values are gathered from the members' own records, and the series may have further members that aren't given here. A pair of members is compared in the methods that have both. The methods disagree on it if two put it in opposite orders, each by more than any stated margin, and it's otherwise too close to tell if one is within that margin. Signs are counted likewise. A percentage is null where the mean size is within the margin. Agreement between methods doesn't show that they're right.", "quantities": [{"quantity": "the adsorption energy, in eV", "methods_and_checks": ["Plane-wave PAW DFT on slabs in VASP 6.6.1, with no zero-point terms. A learned potential proposed the structures, r²SCAN+rVV10 converged them, and any other method is a single point on those. Where 17 saddles from the same search were set against experiments, mostly for small molecules on silicon and metals, r²SCAN+rVV10's energy from the gas was off by 0.38 eV on average (70% of their mean size), and too low in 16. Against seven measured activation energies of eliminations from silanes, halodisilanes and germanes in the gas, r²SCAN+rVV10 with zero-point terms was off by 0.18 eV on average (8%), and missed our mark on the changes between like reactions (0.28 eV off, or about 100% of their mean size). On those molecules ωB97M-V (7%) and CCSD(T) (5%) met our marks. The highest step of one atom's removal didn't predict the measured activation energies of eight whole etches of Si and SiO₂, and missed our mark. Three of those, all by halogens or their atoms, had a stage for which no path to a stable product was found, and the other five were off by 0.8 eV on average (about 80%). These checks, and any counts of repeated searches, are from calculations in our DFT code, another code. The quickest 26 of 28 steps that were searched afresh in both codes had the same sort of outcome, though in one a search found only a part of the path. Their r²SCAN+rVV10 barriers and other energies differed by a mean 0.018 eV (under 2%), and by at most 0.05 eV but for two reaction energies (0.13 and 0.28 eV), whose searches probably found different products. The other 2 weren't compared. RPBE has no dispersion term, so can put a state that dispersion binds, as it does a large adsorbed molecule, far too high. The methods' agreement is therefore also counted without it. A value “on a cluster” is a hybrid's on the slab, corrected to the named method on a cluster that is cut from it, and so isn't independent of that hybrid's."], "members": [{"member": "0, (*O)₂SiF₂, bond to *O (a back bond)", "note": "Its own record lists a doubt.", "r²SCAN+rVV10": -0.87, "CCSD(T) on a cluster": -0.66, "HSE06-D3(BJ)": -0.72, "rev-vdW-DF2": -0.73, "RPBE": -0.24, "ωB97M-V on a cluster": -0.73}, {"member": "1, (*O)SiF₃, bond to *O (a back bond)", "note": "Its own record lists a doubt. Its path starts with one bond already parted, for which no saddle was located. Its path starts after some of the surface's atoms have changed their bonds, whose barrier wasn't calculated.", "r²SCAN+rVV10": -0.85, "CCSD(T) on a cluster": -0.64, "HSE06-D3(BJ)": -0.72, "rev-vdW-DF2": -0.72, "RPBE": -0.27, "ωB97M-V on a cluster": -0.67}], "agreement": {"margin": 0.03, "all methods but CCSD(T) on a cluster and RPBE and ωB97M-V on a cluster": {"on_each_member's_sign": {"agree": 2, "disagree": 0}, "on_each_pair's_order": {"agree": 0, "disagree": 0, "too_close_to_tell": 1}}, "all methods": {"on_each_member's_sign": {"agree": 2, "disagree": 0}, "on_each_pair's_order": {"agree": 0, "disagree": 0, "too_close_to_tell": 1}}, "HSE06-D3(BJ) against r²SCAN+rVV10": {"on_each_member's_sign": {"agree": 2, "disagree": 0}, "on_each_pair's_order": {"agree": 0, "disagree": 0, "too_close_to_tell": 1}, "mean_difference": 0.14, "mean_absolute_difference_as_percent_of_the_mean_size": 16.3, "mean_absolute_difference_in_changes_between_members_as_percent_of_their_mean_size": null}, "rev-vdW-DF2 against r²SCAN+rVV10": {"on_each_member's_sign": {"agree": 2, "disagree": 0}, "on_each_pair's_order": {"agree": 0, "disagree": 0, "too_close_to_tell": 1}, "mean_difference": 0.135, "mean_absolute_difference_as_percent_of_the_mean_size": 15.7, "mean_absolute_difference_in_changes_between_members_as_percent_of_their_mean_size": null}, "CCSD(T) on a cluster against r²SCAN+rVV10": {"on_each_member's_sign": {"agree": 2, "disagree": 0}, "on_each_pair's_order": {"agree": 0, "disagree": 0, "too_close_to_tell": 1}, "mean_difference": 0.21, "mean_absolute_difference_as_percent_of_the_mean_size": 24.4, "mean_absolute_difference_in_changes_between_members_as_percent_of_their_mean_size": null}, "RPBE against r²SCAN+rVV10": {"on_each_member's_sign": {"agree": 2, "disagree": 0}, "on_each_pair's_order": {"agree": 0, "disagree": 0, "too_close_to_tell": 1}, "mean_difference": 0.605, "mean_absolute_difference_as_percent_of_the_mean_size": 70.3, "mean_absolute_difference_in_changes_between_members_as_percent_of_their_mean_size": null}, "ωB97M-V on a cluster against r²SCAN+rVV10": {"on_each_member's_sign": {"agree": 2, "disagree": 0}, "on_each_pair's_order": {"agree": 0, "disagree": 0, "too_close_to_tell": 1}, "mean_difference": 0.16, "mean_absolute_difference_as_percent_of_the_mean_size": 18.6, "mean_absolute_difference_in_changes_between_members_as_percent_of_their_mean_size": null}}}, {"quantity": "the reaction energy, in eV", "methods_and_checks": ["Plane-wave PAW DFT on slabs in VASP 6.6.1, with no zero-point terms. A learned potential proposed the structures, r²SCAN+rVV10 converged them, and any other method is a single point on those. Where 17 saddles from the same search were set against experiments, mostly for small molecules on silicon and metals, r²SCAN+rVV10's energy from the gas was off by 0.38 eV on average (70% of their mean size), and too low in 16. Against seven measured activation energies of eliminations from silanes, halodisilanes and germanes in the gas, r²SCAN+rVV10 with zero-point terms was off by 0.18 eV on average (8%), and missed our mark on the changes between like reactions (0.28 eV off, or about 100% of their mean size). On those molecules ωB97M-V (7%) and CCSD(T) (5%) met our marks. The highest step of one atom's removal didn't predict the measured activation energies of eight whole etches of Si and SiO₂, and missed our mark. Three of those, all by halogens or their atoms, had a stage for which no path to a stable product was found, and the other five were off by 0.8 eV on average (about 80%). These checks, and any counts of repeated searches, are from calculations in our DFT code, another code. The quickest 26 of 28 steps that were searched afresh in both codes had the same sort of outcome, though in one a search found only a part of the path. Their r²SCAN+rVV10 barriers and other energies differed by a mean 0.018 eV (under 2%), and by at most 0.05 eV but for two reaction energies (0.13 and 0.28 eV), whose searches probably found different products. The other 2 weren't compared. RPBE has no dispersion term, so can put a state that dispersion binds, as it does a large adsorbed molecule, far too high. The methods' agreement is therefore also counted without it. A value “on a cluster” is a hybrid's on the slab, corrected to the named method on a cluster that is cut from it, and so isn't independent of that hybrid's."], "members": [{"member": "0, (*O)₂SiF₂, bond to *O (a back bond)", "note": "Its own record lists a doubt. It's to the lowest product found, which is at another bond or site than the path. The path's own is -0.06 eV in r²SCAN+rVV10.", "r²SCAN+rVV10": -0.44, "HSE06-D3(BJ)": -0.28, "rev-vdW-DF2": -0.32, "RPBE": -0.09}, {"member": "1, (*O)SiF₃, bond to *O (a back bond)", "note": "Its own record lists a doubt. Its path starts after some of the surface's atoms have changed their bonds, whose barrier wasn't calculated.", "r²SCAN+rVV10": -0.09, "CCSD(T) on a cluster": -0.08, "HSE06-D3(BJ)": -0.08, "rev-vdW-DF2": -0.19, "RPBE": -0.72, "ωB97M-V on a cluster": -0.07}], "agreement": {"margin": 0.03, "all methods but RPBE and CCSD(T) on a cluster and ωB97M-V on a cluster": {"on_each_member's_sign": {"agree": 2, "disagree": 0}, "on_each_pair's_order": {"agree": 1, "disagree": 0}}, "all methods": {"on_each_member's_sign": {"agree": 2, "disagree": 0}, "on_each_pair's_order": {"agree": 0, "disagree": 1}}, "HSE06-D3(BJ) against r²SCAN+rVV10": {"on_each_member's_sign": {"agree": 2, "disagree": 0}, "on_each_pair's_order": {"agree": 1, "disagree": 0}, "mean_difference": 0.085, "mean_absolute_difference_as_percent_of_the_mean_size": 32.1, "mean_absolute_difference_in_changes_between_members_as_percent_of_their_mean_size": 42.9}, "rev-vdW-DF2 against r²SCAN+rVV10": {"on_each_member's_sign": {"agree": 2, "disagree": 0}, "on_each_pair's_order": {"agree": 1, "disagree": 0}, "mean_difference": 0.01, "mean_absolute_difference_as_percent_of_the_mean_size": 41.5, "mean_absolute_difference_in_changes_between_members_as_percent_of_their_mean_size": 62.9}, "RPBE against r²SCAN+rVV10": {"on_each_member's_sign": {"agree": 2, "disagree": 0}, "on_each_pair's_order": {"agree": 0, "disagree": 1}, "mean_difference": -0.14, "mean_absolute_difference_as_percent_of_the_mean_size": 184.9, "mean_absolute_difference_in_changes_between_members_as_percent_of_their_mean_size": 280.0}}}]}